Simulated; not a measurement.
{"formula": "SrCaZnP2", "space_group": "Cmc2_1", "property": "point defect", "of": {"defect": "Li on Sr's site"}, "method": {"name": "HSE06 supercell at one k-point, with the atoms held where r²SCAN left them after a search in PBEsol, and corrected for its size", "program": "VASP 6.6.1, with our DFT code for the band gap and the permittivities, and pydefect 0.10.1 for the correction"}, "notes": ["Charges from +1 to −1 were calculated, in a supercell of 50 atoms whose images lie 11.0 Å apart. There, at one mean-value k-point, away from Γ, VASP relaxed eight defect structures with PBEsol, and then, with r²SCAN, the best at each charge that the defect held. A relaxation stops, often at its first step in the second functional, once it is predicted to gain under 4 meV more in the first or 8 meV in the second, and that gain is counted. One that runs out of steps may have up to 50 meV left. The size correction (after Kumagai and Oba) uses a static permittivity of 15.1 to 17.3 by axis.", "Only the nearest neighbours are listed, so longer bonds may be left out.", "A shallow level's depth isn't the hybrid's own, since the model takes its mass and permittivity from the study in r²SCAN."], "caution": "Some of these results are doubtful; see the notes after them.", "values": {"host_band_gap_eV": 1.0, "stable_charges": [0, -1], "transition_levels": [{"charges": "0/-1", "above_valence_band_eV": 0.02, "below_conduction_band_eV": 0.98, "kind": "shallow acceptor"}]}, "structure": {"cell": {"a": 4.075, "b": 16.369, "c": 7.348}, "sites": [["Sr", "4a", 0, 0.0315, 0], ["Ca", "4a", 0, 0.2065, 0.33], ["Zn", "4a", 0, 0.3789, 0.1061], ["P", "4a", 0, 0.171, 0.7285], ["P", "4a", 0, 0.4235, 0.7988]], "relaxed_in": "r²SCAN", "starting_structure": "a calculated one, made by putting other elements into a structure from the Materials Project or the Crystallography Open Database and relaxing it with the learned potential PET-OMat"}, "ground_state": {"method": "r²SCAN", "program": "our DFT code", "energy_above_hull_meV_per_atom": 62, "magnetic_order": "none"}, "notes_on_the_results": {"notes": ["VASP then ran HSE06 on two of the defect's structures and on the perfect cell, with the atoms held. Those are the states that were stable in r²SCAN or might become so, and the hybrid hasn't tested any other charge. The valence-band top is the perfect cell's highest level, moved by r²SCAN's step from its k-point to the true top, and the gap of 1.0 eV is HSE06's by our DFT code.", "As the Fermi level rises through the gap, the defect's charge goes from 0 to −1. (0/−1) is shallow: no deeper state of its hole was found, and a hydrogen-like model with a calculated band mass of 0.39 free-electron masses binds it by roughly 0.021 eV. No positive state was found to be stable in the gap.", "Counting from the valence-band top, the study from r²SCAN's energies, in the same gap, has (0/−1) shallow, about 0.021 eV from the valence-band top by a hydrogen-like model.", "At a charge of −1, it has 5 P at 2.77 to 3.35 Å and 2 Zn at 3.16 to 3.20 Å, where Sr had 5 P at 3.03 to 3.08 Å and 2 Zn at 3.32 Å, and lies 0.4 Å off the site.", "In HSE06 some of the charge is in a band at a charge of 0, so that state is left out.", "These further numbers aren't settled. A state at a charge of 0 isn't counted, since some of the charge is in a band. If it is counted, then by HSE06's own states, at 0 and −1, (0/−1) lies 0.11 eV inside the valence band. The energy of so spread a hole depends on the cell. At its one k-point, the perfect crystal's highest filled level lies 0.37 eV below the valence-band top, and the hole gains up to 0.11 eV by exchange with itself.", "The remaining notes are on the crystal's structure and ground state.", "The crystal lies 62 meV per atom above another structure of this formula, one from OQMD in space group Cmc2_1 too but with its atoms arranged differently.", "At its size, the gap in r²SCAN is typically 20 to 40% too narrow, by our tests, and can be under half the real one."], "on_the_method": {"known_error": "Only two deep acceptors' levels were checked, which were 0.06 and 0.13 eV deeper than measured."}}, "run_times": {"this_property": ["Our DFT code, r²SCAN single point (10 atoms, 48 k-points): 10 s on 4 vCPUs (AMD EPYC).", "Our DFT code, HSE06 single point with band energies (10 atoms, 80 k-points, bands at 2 k-points): 1.7 min on 16 vCPUs (AMD EPYC).", "Our DFT code, r²SCAN single point with band energies (10 atoms, 80 k-points, bands at 4 k-points): 14 s on 4 vCPUs (AMD EPYC).", "Our DFT code, r²SCAN DFPT Γ-point phonons, permittivity and Born charges with their ground state (10 atoms, 120 k-points, 630-point k-mesh for the density and further k-points of its own for the field's response): 1.8 min on 16 vCPUs (AMD EPYC).", "pydefect, finite-size charge corrections, 8 runs: 2 to 4 s each on 4 vCPUs, summing to 21 s.", "Its runs, timed or not, include those on the perfect crystal, and the semilocal search for the defect's structures."]}}